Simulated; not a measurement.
{"material": "amorphous Zr₀.₇La₀.₃O₁.₈₅ on 4H-SiC", "family": "amorphous insulators on GaN and silicon carbide", "design": {"channel": "4H-SiC", "host": "Zr", "guest": "La", "share": 0.3, "nitrogen": 0}, "what": "one periodic stack of amorphous Zr₀.₇La₀.₃O₁.₈₅ and 4H-SiC(0001), with two interfaces", "formula": "La10Zr23C120H24O73Si120", "method": "Quenched from the melt with the learned potential PET-MAD, and partly relaxed in r²SCAN with the channel's inner planes held. The barriers use this stack's line-up, HSE06 edges for the channel, and dielectric-dependent PBE0 edges for the vibrating glass. The channel is two mirrored halves, whose backs are capped with hydrogen and face each other across a gap.", "check_against_measurements": {"summary": "Barriers for holes were compared with 18 photoemission values from three groups, mostly of simple oxides on GaN. A change of insulator within one group's values was 0.63 eV off, against 1.03 eV for predicting no change, but among the metal oxides alone it was hardly better than predicting no change. Barriers for electrons failed the same check (1.6 eV off, no better than no change), and oxynitrides, the interface's own dipole and the other properties are unchecked.", "properties": {"barrier for holes": {"bar": "missed, with an error in a change of 0.63 eV, where 0.5 was allowed and predicting no change gives 1.03", "least_change_taken_as_resolved": "0.65 eV"}}, "failed": {"barrier for electrons": "an error in a change of 1.63 eV, against a bar of 0.50 and 1.60 for predicting no change"}}, "known_limit": "Against 12 measured cases on GaN and SiC, ten of this method's conduction edges were within about 0.8 eV, as often high as low. MgO's was about 3 eV too low, and that of an oxide of Al and Ti 1.5 eV too high. So a change in the barrier for electrons between insulators was no better than predicting none.", "caveats": ["By our own rule, a cell is partly crystallised if its cations' strongest Bragg peak is over half a perfect crystal's. Glassy ones have 0.15 to 0.4 of it, and some lie between.", "The hybrid's gaps of these glasses can miss those of real films by about 2 eV either way. Silica's is 9.9 eV against a measured 8.9 (Afanas'ev and Stesmans, 2000), and MgO's barriers on GaN are 2.3 eV for holes and 0.1 for electrons, against a measured 1.2 and 2.8 (Supardan and colleagues, 2019)."], "quench_ps": 13.8, "partly_crystallised": false, "strongest_bragg_peak_of_the_cations": 0.301, "barriers_ev": {"electrons": 0.236, "holes": 2.355}, "r2scan_gap_at_one_k_point_ev": 2.62, "largest_force_left_ev_angstrom": 0.071, "structure_from_learned_potential": {"lattice_angstrom": [[9.228, 5.328, 0.0], [-9.228, 5.328, 0.0], [0.0, 0.0, 45.195]], "sites_fractional": [["Si", 0.9994, 0.4968, 0.6059], ["Si", 0.1666, 0.8312, 0.6052], ["Si", 0.0086, 0.0021, 0.6072], ["Si", 0.1641, 0.3315, 0.6066], ["Si", 0.3401, 0.6705, 0.6058], ["Si", 0.3354, 0.1695, 0.6039], ["Si", 0.4987, 0.4995, 0.6067], ["Si", 0.6697, 0.8348, 0.6071], ["Si", 0.5012, 0.0009, 0.6066], ["Si", 0.6655, 0.3349, 0.6078], ["Si", 0.8345, 0.6686, 0.6062], ["Si", 0.8319, 0.1666, 0.606], ["C", 0.1683, 0.6652, 0.5928], ["C", 0.3335, 0.9995, 0.5924], ["C", 0.1685, 0.1688, 0.5918], ["C", 0.3326, 0.5, 0.5932], ["C", 0.504, 0.8362, 0.5921], ["C", 0.5023, 0.3358, 0.5919], ["C", 0.666, 0.6667, 0.5931], ["C", 0.838, 0.0007, 0.5938], ["C", 0.6658, 0.1686, 0.593], ["C", 0.8334, 0.4995, 0.5933], ["C", 0.0019, 0.8338, 0.5921], ["C", 0.9991, 0.3323, 0.5919], ["Si", 0.1668, 0.6662, 0.5506], ["Si", 0.3333, 0.9997, 0.5505], ["Si", 0.1665, 0.167, 0.5504], ["Si", 0.3331, 0.4999, 0.5509], ["Si", 0.5009, 0.8339, 0.5506], ["Si", 0.5009, 0.3341, 0.5504], ["Si", 0.6662, 0.6667, 0.551], ["Si", 0.8343, 1.0, 0.5512], ["Si", 0.6663, 0.1673, 0.551], ["Si", 0.8329, 0.4994, 0.551], ["Si", 0.0002, 0.8336, 0.5505], ["Si", 0.9998, 0.3331, 0.5505], ["C", 0.1667, 0.5, 0.5368], ["C", 0.3333, 0.8333, 0.5368], ["C", 0.1667, 1.0, 0.5368], ["C", 0.3333, 0.3333, 0.5368], ["C", 0.5, 0.6667, 0.5368], ["C", 0.5, 0.1667, 0.5368], ["C", 0.6667, 0.5, 0.5368], ["C", 0.8333, 0.8333, 0.5368], ["C", 0.6667, 1.0, 0.5368], ["C", 0.8333, 0.3333, 0.5368], ["C", 0.0, 0.6667, 0.5368], ["C", 0.0, 0.1667, 0.5368], ["Si", 0.1667, 0.5, 0.4949], ["Si", 0.3333, 0.8333, 0.4949], ["Si", 0.1667, 1.0, 0.4949], ["Si", 0.3333, 0.3333, 0.4949], ["Si", 0.5, 0.6667, 0.4949], ["Si", 0.5, 0.1667, 0.4949], ["Si", 0.6667, 0.5, 0.4949], ["Si", 0.8333, 0.8333, 0.4949], ["Si", 0.6667, 1.0, 0.4949], ["Si", 0.8333, 0.3333, 0.4949], ["Si", 0.0, 0.6667, 0.4949], ["Si", 0.0, 0.1667, 0.4949], ["C", 0.1667, 0.6667, 0.481], ["C", 0.3333, 0.0, 0.481], ["C", 0.1667, 0.1667, 0.481], ["C", 0.3333, 0.5, 0.481], ["C", 0.5, 0.8333, 0.481], ["C", 0.5, 0.3333, 0.481], ["C", 0.6667, 0.6667, 0.481], ["C", 0.8333, 0.0, 0.481], ["C", 0.6667, 0.1667, 0.481], ["C", 0.8333, 0.5, 0.481], ["C", 0.0, 0.8333, 0.481], ["C", 0.0, 0.3333, 0.481], ["Si", 0.1667, 0.6667, 0.4392], ["Si", 0.3333, 0.0, 0.4392], ["Si", 0.1667, 0.1667, 0.4392], ["Si", 0.3333, 0.5, 0.4392], ["Si", 0.5, 0.8333, 0.4392], ["Si", 0.5, 0.3333, 0.4392], ["Si", 0.6667, 0.6667, 0.4392], ["Si", 0.8333, 0.0, 0.4392], ["Si", 0.6667, 0.1667, 0.4392], ["Si", 0.8333, 0.5, 0.4392], ["Si", 0.0, 0.8333, 0.4392], ["Si", 0.0, 0.3333, 0.4392], ["C", 1.0, 0.5, 0.4254], ["C", 0.1667, 0.8333, 0.4254], ["C", 0.0, 0.0, 0.4254], ["C", 0.1667, 0.3333, 0.4254], ["C", 0.3333, 0.6667, 0.4254], ["C", 0.3333, 0.1667, 0.4254], ["C", 0.5, 0.5, 0.4254], ["C", 0.6667, 0.8333, 0.4254], ["C", 0.5, 1.0, 0.4254], ["C", 0.6667, 0.3333, 0.4254], ["C", 0.8333, 0.6667, 0.4254], ["C", 0.8333, 0.1667, 0.4254], ["Si", 1.0, 0.5, 0.3835], ["Si", 0.1667, 0.8333, 0.3835], ["Si", 0.0, 0.0, 0.3835], ["Si", 0.1667, 0.3333, 0.3835], ["Si", 0.3333, 0.6667, 0.3835], ["Si", 0.3333, 0.1667, 0.3835], ["Si", 0.5, 0.5, 0.3835], ["Si", 0.6667, 0.8333, 0.3835], ["Si", 0.5, 1.0, 0.3835], ["Si", 0.6667, 0.3333, 0.3835], ["Si", 0.8333, 0.6667, 0.3835], ["Si", 0.8333, 0.1667, 0.3835], ["C", 0.1667, 0.6667, 0.3696], ["C", 0.3333, 0.0, 0.3696], ["C", 0.1667, 0.1667, 0.3696], ["C", 0.3333, 0.5, 0.3696], ["C", 0.5, 0.8333, 0.3696], ["C", 0.5, 0.3333, 0.3696], ["C", 0.6667, 0.6667, 0.3696], ["C", 0.8333, 0.0, 0.3696], ["C", 0.6667, 0.1667, 0.3696], ["C", 0.8333, 0.5, 0.3696], ["C", 0.0, 0.8333, 0.3696], ["C", 0.0, 0.3333, 0.3696], ["H", 0.1667, 0.6667, 0.3459], ["H", 0.3333, 0.0, 0.3459], ["H", 0.1667, 0.1667, 0.3459], ["H", 0.3333, 0.5, 0.3459], ["H", 0.5, 0.8333, 0.3459], ["H", 0.5, 0.3333, 0.3459], ["H", 0.6667, 0.6667, 0.3459], ["H", 0.8333, 0.0, 0.3459], ["H", 0.6667, 0.1667, 0.3459], ["H", 0.8333, 0.5, 0.3459], ["H", 0.0, 0.8333, 0.3459], ["H", 0.0, 0.3333, 0.3459], ["Si", 0.9975, 0.507, 0.0006], ["Si", 0.1676, 0.8384, 0.0008], ["Si", 0.0018, 0.0026, 0.9991], ["Si", 0.1639, 0.3376, 0.9999], ["Si", 0.3284, 0.6646, 0.9988], ["Si", 0.3342, 0.1762, 0.0022], ["Si", 0.5017, 0.5044, 0.0001], ["Si", 0.6658, 0.8354, 0.9974], ["Si", 0.4987, 0.0049, 0.9991], ["Si", 0.6666, 0.3369, 0.0009], ["Si", 0.8327, 0.6714, 0.001], ["Si", 0.8328, 0.1715, 0.999], ["C", 0.1665, 0.6706, 0.014], ["C", 0.3343, 0.0059, 0.0139], ["C", 0.1646, 0.1712, 0.0141], ["C", 0.3328, 0.5014, 0.0136], ["C", 0.4981, 0.8355, 0.0116], ["C", 0.502, 0.3394, 0.0148], ["C", 0.6659, 0.6719, 0.0138], ["C", 0.8324, 0.0027, 0.0121], ["C", 0.6658, 0.1679, 0.0137], ["C", 0.8317, 0.504, 0.0145], ["C", 0.0007, 0.8366, 0.0142], ["C", 0.9979, 0.3379, 0.0134], ["Si", 0.1667, 0.6672, 0.0557], ["Si", 0.3338, 0.0008, 0.0558], ["Si", 0.1659, 0.1674, 0.0558], ["Si", 0.3332, 0.5002, 0.0555], ["Si", 0.5, 0.8337, 0.0547], ["Si", 0.5005, 0.3347, 0.0562], ["Si", 0.6664, 0.6679, 0.0556], ["Si", 0.8328, 0.0002, 0.0548], ["Si", 0.6665, 0.1663, 0.0556], ["Si", 0.8331, 0.5007, 0.056], ["Si", 0.0001, 0.8339, 0.0558], ["Si", 0.9995, 0.3338, 0.0555], ["C", 0.1667, 0.5, 0.0695], ["C", 0.3333, 0.8333, 0.0695], ["C", 0.1667, 1.0, 0.0695], ["C", 0.3333, 0.3333, 0.0695], ["C", 0.5, 0.6667, 0.0695], ["C", 0.5, 0.1667, 0.0695], ["C", 0.6667, 0.5, 0.0695], ["C", 0.8333, 0.8333, 0.0695], ["C", 0.6667, 1.0, 0.0695], ["C", 0.8333, 0.3333, 0.0695], ["C", 0.0, 0.6667, 0.0695], ["C", 0.0, 0.1667, 0.0695], ["Si", 0.1667, 0.5, 0.1114], ["Si", 0.3333, 0.8333, 0.1114], ["Si", 0.1667, 1.0, 0.1114], ["Si", 0.3333, 0.3333, 0.1114], ["Si", 0.5, 0.6667, 0.1114], ["Si", 0.5, 0.1667, 0.1114], ["Si", 0.6667, 0.5, 0.1114], ["Si", 0.8333, 0.8333, 0.1114], ["Si", 0.6667, 1.0, 0.1114], ["Si", 0.8333, 0.3333, 0.1114], ["Si", 0.0, 0.6667, 0.1114], ["Si", 0.0, 0.1667, 0.1114], ["C", 0.1667, 0.6667, 0.1254], ["C", 0.3333, 0.0, 0.1254], ["C", 0.1667, 0.1667, 0.1254], ["C", 0.3333, 0.5, 0.1254], ["C", 0.5, 0.8333, 0.1254], ["C", 0.5, 0.3333, 0.1254], ["C", 0.6667, 0.6667, 0.1254], ["C", 0.8333, 0.0, 0.1254], ["C", 0.6667, 0.1667, 0.1254], ["C", 0.8333, 0.5, 0.1254], ["C", 0.0, 0.8333, 0.1254], ["C", 0.0, 0.3333, 0.1254], ["Si", 0.1667, 0.6667, 0.1671], ["Si", 0.3333, 0.0, 0.1671], ["Si", 0.1667, 0.1667, 0.1671], ["Si", 0.3333, 0.5, 0.1671], ["Si", 0.5, 0.8333, 0.1671], ["Si", 0.5, 0.3333, 0.1671], ["Si", 0.6667, 0.6667, 0.1671], ["Si", 0.8333, 0.0, 0.1671], ["Si", 0.6667, 0.1667, 0.1671], ["Si", 0.8333, 0.5, 0.1671], ["Si", 0.0, 0.8333, 0.1671], ["Si", 0.0, 0.3333, 0.1671], ["C", 1.0, 0.5, 0.1809], ["C", 0.1667, 0.8333, 0.1809], ["C", 0.0, 0.0, 0.1809], ["C", 0.1667, 0.3333, 0.1809], ["C", 0.3333, 0.6667, 0.1809], ["C", 0.3333, 0.1667, 0.1809], ["C", 0.5, 0.5, 0.1809], ["C", 0.6667, 0.8333, 0.1809], ["C", 0.5, 1.0, 0.1809], ["C", 0.6667, 0.3333, 0.1809], ["C", 0.8333, 0.6667, 0.1809], ["C", 0.8333, 0.1667, 0.1809], ["Si", 1.0, 0.5, 0.2228], ["Si", 0.1667, 0.8333, 0.2228], ["Si", 0.0, 0.0, 0.2228], ["Si", 0.1667, 0.3333, 0.2228], ["Si", 0.3333, 0.6667, 0.2228], ["Si", 0.3333, 0.1667, 0.2228], ["Si", 0.5, 0.5, 0.2228], ["Si", 0.6667, 0.8333, 0.2228], ["Si", 0.5, 1.0, 0.2228], ["Si", 0.6667, 0.3333, 0.2228], ["Si", 0.8333, 0.6667, 0.2228], ["Si", 0.8333, 0.1667, 0.2228], ["C", 0.1667, 0.6667, 0.2368], ["C", 0.3333, 0.0, 0.2368], ["C", 0.1667, 0.1667, 0.2368], ["C", 0.3333, 0.5, 0.2368], ["C", 0.5, 0.8333, 0.2368], ["C", 0.5, 0.3333, 0.2368], ["C", 0.6667, 0.6667, 0.2368], ["C", 0.8333, 0.0, 0.2368], ["C", 0.6667, 0.1667, 0.2368], ["C", 0.8333, 0.5, 0.2368], ["C", 0.0, 0.8333, 0.2368], ["C", 0.0, 0.3333, 0.2368], ["H", 0.1667, 0.6667, 0.2605], ["H", 0.3333, 0.0, 0.2605], ["H", 0.1667, 0.1667, 0.2605], ["H", 0.3333, 0.5, 0.2605], ["H", 0.5, 0.8333, 0.2605], ["H", 0.5, 0.3333, 0.2605], ["H", 0.6667, 0.6667, 0.2605], ["H", 0.8333, 0.0, 0.2605], ["H", 0.6667, 0.1667, 0.2605], ["H", 0.8333, 0.5, 0.2605], ["H", 0.0, 0.8333, 0.2605], ["H", 0.0, 0.3333, 0.2605], ["O", 0.608, 0.1634, 0.8518], ["O", 0.9951, 0.5189, 0.9644], ["O", 0.7295, 0.5261, 0.9132], ["O", 0.1038, 0.2959, 0.9072], ["La", 0.3619, 0.1718, 0.7498], ["La", 0.7602, 0.4373, 0.8696], ["O", 0.5991, 0.9917, 0.7096], ["La", 0.0739, 0.2896, 0.8554], ["O", 0.2082, 0.0984, 0.9108], ["O", 0.0469, 0.916, 0.6998], ["O", 0.0955, 0.1028, 0.7544], ["Zr", 0.1954, 0.0002, 0.6681], ["O", 0.6951, 0.6642, 0.78], ["O", 0.1462, 0.4781, 0.6926], ["O", 0.2704, 0.5312, 0.8589], ["O", 0.8309, 0.1746, 0.642], ["O", 0.4587, 0.8103, 0.87], ["O", 0.9211, 0.1284, 0.7008], ["O", 0.8525, 0.3348, 0.9105], ["O", 0.6497, 0.3396, 0.6446], ["Zr", 0.6726, 0.8383, 0.7975], ["Zr", 0.2996, 0.5545, 0.7863], ["O", 0.4283, 0.4555, 0.7647], ["O", 0.8035, 0.0227, 0.7563], ["O", 0.8655, 0.0663, 0.8697], ["O", 0.966, 0.318, 0.7562], ["Zr", 0.6315, 0.1853, 0.8047], ["O", 0.6816, 0.812, 0.8441], ["O", 0.6364, 0.1966, 0.759], ["O", 0.1775, 0.8509, 0.9643], ["La", 0.9999, 0.7087, 0.9256], ["O", 0.7712, 0.7749, 0.7225], ["O", 0.3533, 0.6868, 0.6427], ["La", 0.9443, 0.89, 0.8533], ["O", 0.5098, 0.5078, 0.9636], ["O", 0.0074, 0.4925, 0.6429], ["O", 0.4742, 0.6201, 0.8128], ["O", 0.2418, 0.6156, 0.7474], ["O", 0.5691, 0.4908, 0.848], ["Zr", 0.048, 0.4199, 0.9322], ["Zr", 0.0316, 0.504, 0.7303], ["Zr", 0.9369, 0.9822, 0.7247], ["O", 0.8409, 0.8192, 0.9083], ["O", 0.6635, 0.8386, 0.6434], ["Zr", 0.4, 0.8296, 0.7339], ["O", 0.857, 0.342, 0.7035], ["O", 0.3377, 0.1919, 0.9662], ["O", 0.2047, 0.8608, 0.8434], ["O", 0.6642, 0.8267, 0.9604], ["O", 0.4947, 0.1857, 0.9129], ["O", 0.9462, 0.5596, 0.7632], ["Zr", 0.7613, 0.1657, 0.7307], ["O", 0.9724, 0.6791, 0.8736], ["O", 0.4842, 0.7035, 0.7048], ["Zr", 0.5644, 0.6257, 0.7348], ["O", 0.4976, 0.6063, 0.9058], ["O", 0.4862, 0.4833, 0.643], ["Zr", 0.531, 0.8634, 0.6706], ["O", 0.9809, 0.4679, 0.8468], ["Zr", 0.1775, 0.6507, 0.6689], ["Zr", 0.9847, 0.1636, 0.7835], ["O", 0.832, 0.1809, 0.9621], ["La", 0.9004, 0.0469, 0.9255], ["Zr", 0.1583, 0.6681, 0.859], ["La", 0.3292, 0.3445, 0.9284], ["Zr", 0.6539, 0.9952, 0.8614], ["O", 0.1457, 0.1137, 0.8499], ["O", 0.1415, 0.5919, 0.9062], ["Zr", 0.4838, 0.6304, 0.8602], ["O", 0.5011, 0.9944, 0.6427], ["O", 0.3471, 0.1656, 0.696], ["La", 0.3335, 0.0757, 0.8644], ["O", 0.3394, 0.1722, 0.6404], ["O", 0.8304, 0.6758, 0.9649], ["O", 0.3417, 0.9552, 0.7523], ["O", 0.3132, 0.6487, 0.9631], ["O", 0.1573, 0.3484, 0.8005], ["O", 0.1738, 0.615, 0.8084], ["O", 0.6508, 0.0205, 0.9084], ["Zr", 0.3091, 0.0297, 0.9372], ["O", 0.2757, 0.8828, 0.9055], ["Zr", 0.9548, 0.4608, 0.7998], ["Zr", 0.9863, 0.2951, 0.6703], ["O", 0.3287, 0.8316, 0.6911], ["Zr", 0.6691, 0.2007, 0.9338], ["Zr", 0.4931, 0.3389, 0.6691], ["O", 0.4942, 0.0147, 0.9616], ["Zr", 0.5717, 0.4759, 0.803], ["O", 0.8385, 0.676, 0.6417], ["O", 0.1691, 0.8259, 0.6425], ["O", 0.6046, 0.9797, 0.8124], ["O", 0.4708, 0.2466, 0.8], ["O", 0.1564, 0.3433, 0.9633], ["O", 0.0103, 0.002, 0.9636], ["La", 0.8341, 0.6447, 0.6884], ["O", 0.8535, 0.2388, 0.8081], ["O", 0.1447, 0.3186, 0.6425], ["O", 0.0424, 0.6538, 0.7007], ["O", 0.7463, 0.4253, 0.8112], ["La", 0.4309, 0.7942, 0.9244], ["O", 0.6674, 0.3299, 0.9652], ["O", 0.8918, 0.9754, 0.8068], ["Zr", 0.6763, 0.6552, 0.9335], ["O", 0.5809, 0.4749, 0.7058], ["O", 0.5122, 0.7631, 0.7632], ["O", 0.044, 0.0067, 0.6428]]}, "structure_after_r2scan": {"lattice_angstrom": [[9.228, 5.328, 0.0], [-9.228, 5.328, 0.0], [0.0, 0.0, 45.195]], "sites_fractional": [["Si", 0.9976, 0.4938, 0.6062], ["Si", 0.1654, 0.8285, 0.6056], ["Si", 0.0055, 0.9995, 0.6067], ["Si", 0.1633, 0.3286, 0.6064], ["Si", 0.3382, 0.6669, 0.6058], ["Si", 0.3337, 0.1657, 0.6037], ["Si", 0.4973, 0.4964, 0.6068], ["Si", 0.6681, 0.8313, 0.6069], ["Si", 0.5003, 0.9973, 0.6071], ["Si", 0.6643, 0.3325, 0.6079], ["Si", 0.8336, 0.6666, 0.6062], ["Si", 0.8309, 0.164, 0.606], ["C", 0.1669, 0.6628, 0.5931], ["C", 0.3328, 0.9964, 0.5926], ["C", 0.1673, 0.1661, 0.5916], ["C", 0.3317, 0.4974, 0.5931], ["C", 0.5024, 0.833, 0.5921], ["C", 0.5008, 0.3328, 0.592], ["C", 0.6649, 0.6638, 0.593], ["C", 0.8357, 0.9982, 0.5935], ["C", 0.6646, 0.1661, 0.5933], ["C", 0.8324, 0.4975, 0.5934], ["C", 0.0011, 0.8318, 0.5922], ["C", 0.9981, 0.3299, 0.5919], ["Si", 0.1665, 0.6658, 0.5508], ["Si", 0.3333, 0.999, 0.5506], ["Si", 0.1663, 0.1666, 0.5503], ["Si", 0.333, 0.4994, 0.5509], ["Si", 0.5006, 0.8334, 0.5507], ["Si", 0.5007, 0.3337, 0.5505], ["Si", 0.6659, 0.666, 0.551], ["Si", 0.8339, 0.9995, 0.5511], ["Si", 0.666, 0.1668, 0.5511], ["Si", 0.8327, 0.4989, 0.5511], ["Si", 0.0002, 0.8333, 0.5506], ["Si", 0.9996, 0.3327, 0.5505], ["C", 0.1667, 0.5, 0.5368], ["C", 0.3333, 0.8333, 0.5368], ["C", 0.1667, 1.0, 0.5368], ["C", 0.3333, 0.3333, 0.5368], ["C", 0.5, 0.6667, 0.5368], ["C", 0.5, 0.1667, 0.5368], ["C", 0.6667, 0.5, 0.5368], ["C", 0.8333, 0.8333, 0.5368], ["C", 0.6667, 1.0, 0.5368], ["C", 0.8333, 0.3333, 0.5368], ["C", 0.0, 0.6667, 0.5368], ["C", 0.0, 0.1667, 0.5368], ["Si", 0.1667, 0.5, 0.4949], ["Si", 0.3333, 0.8333, 0.4949], ["Si", 0.1667, 1.0, 0.4949], ["Si", 0.3333, 0.3333, 0.4949], ["Si", 0.5, 0.6667, 0.4949], ["Si", 0.5, 0.1667, 0.4949], ["Si", 0.6667, 0.5, 0.4949], ["Si", 0.8333, 0.8333, 0.4949], ["Si", 0.6667, 1.0, 0.4949], ["Si", 0.8333, 0.3333, 0.4949], ["Si", 0.0, 0.6667, 0.4949], ["Si", 0.0, 0.1667, 0.4949], ["C", 0.1667, 0.6667, 0.481], ["C", 0.3333, 0.0, 0.481], ["C", 0.1667, 0.1667, 0.481], ["C", 0.3333, 0.5, 0.481], ["C", 0.5, 0.8333, 0.481], ["C", 0.5, 0.3333, 0.481], ["C", 0.6667, 0.6667, 0.481], ["C", 0.8333, 0.0, 0.481], ["C", 0.6667, 0.1667, 0.481], ["C", 0.8333, 0.5, 0.481], ["C", 0.0, 0.8333, 0.481], ["C", 0.0, 0.3333, 0.481], ["Si", 0.1667, 0.6667, 0.4392], ["Si", 0.3333, 0.0, 0.4392], ["Si", 0.1667, 0.1667, 0.4392], ["Si", 0.3333, 0.5, 0.4392], ["Si", 0.5, 0.8333, 0.4392], ["Si", 0.5, 0.3333, 0.4392], ["Si", 0.6667, 0.6667, 0.4392], ["Si", 0.8333, 0.0, 0.4392], ["Si", 0.6667, 0.1667, 0.4392], ["Si", 0.8333, 0.5, 0.4392], ["Si", 0.0, 0.8333, 0.4392], ["Si", 0.0, 0.3333, 0.4392], ["C", 1.0, 0.5, 0.4254], ["C", 0.1667, 0.8333, 0.4254], ["C", 0.0, 0.0, 0.4254], ["C", 0.1667, 0.3333, 0.4254], ["C", 0.3333, 0.6667, 0.4254], ["C", 0.3333, 0.1667, 0.4254], ["C", 0.5, 0.5, 0.4254], ["C", 0.6667, 0.8333, 0.4254], ["C", 0.5, 1.0, 0.4254], ["C", 0.6667, 0.3333, 0.4254], ["C", 0.8333, 0.6667, 0.4254], ["C", 0.8333, 0.1667, 0.4254], ["Si", 1.0, 0.5, 0.3835], ["Si", 0.1667, 0.8333, 0.3835], ["Si", 0.0, 0.0, 0.3835], ["Si", 0.1667, 0.3333, 0.3835], ["Si", 0.3333, 0.6667, 0.3835], ["Si", 0.3333, 0.1667, 0.3835], ["Si", 0.5, 0.5, 0.3835], ["Si", 0.6667, 0.8333, 0.3835], ["Si", 0.5, 1.0, 0.3835], ["Si", 0.6667, 0.3333, 0.3835], ["Si", 0.8333, 0.6667, 0.3835], ["Si", 0.8333, 0.1667, 0.3835], ["C", 0.1667, 0.6667, 0.3696], ["C", 0.3333, 0.0, 0.3696], ["C", 0.1667, 0.1667, 0.3696], ["C", 0.3333, 0.5, 0.3696], ["C", 0.5, 0.8333, 0.3696], ["C", 0.5, 0.3333, 0.3696], ["C", 0.6667, 0.6667, 0.3696], ["C", 0.8333, 0.0, 0.3696], ["C", 0.6667, 0.1667, 0.3696], ["C", 0.8333, 0.5, 0.3696], ["C", 0.0, 0.8333, 0.3696], ["C", 0.0, 0.3333, 0.3696], ["H", 0.1667, 0.6667, 0.3459], ["H", 0.3333, 0.0, 0.3459], ["H", 0.1667, 0.1667, 0.3459], ["H", 0.3333, 0.5, 0.3459], ["H", 0.5, 0.8333, 0.3459], ["H", 0.5, 0.3333, 0.3459], ["H", 0.6667, 0.6667, 0.3459], ["H", 0.8333, 0.0, 0.3459], ["H", 0.6667, 0.1667, 0.3459], ["H", 0.8333, 0.5, 0.3459], ["H", 0.0, 0.8333, 0.3459], ["H", 0.0, 0.3333, 0.3459], ["Si", 0.9984, 0.5045, 0.0006], ["Si", 0.1665, 0.8358, 0.0008], ["Si", 0.0024, 0.0014, 0.9994], ["Si", 0.1655, 0.3364, 0.0002], ["Si", 0.3294, 0.6637, 0.9994], ["Si", 0.334, 0.1729, 0.0021], ["Si", 0.5016, 0.5015, 0.0003], ["Si", 0.6665, 0.8327, 0.9973], ["Si", 0.4987, 0.0018, 0.9993], ["Si", 0.6665, 0.3341, 0.0008], ["Si", 0.8336, 0.6687, 0.0011], ["Si", 0.834, 0.1696, 0.9991], ["C", 0.1664, 0.6689, 0.0141], ["C", 0.334, 0.0032, 0.0138], ["C", 0.1656, 0.1697, 0.0143], ["C", 0.3339, 0.5004, 0.0138], ["C", 0.4995, 0.834, 0.0118], ["C", 0.5018, 0.3364, 0.0147], ["C", 0.6667, 0.6694, 0.0137], ["C", 0.8327, 0.0009, 0.0121], ["C", 0.6663, 0.1659, 0.0136], ["C", 0.8321, 0.5014, 0.0144], ["C", 0.0004, 0.8348, 0.0143], ["C", 0.9988, 0.3361, 0.0135], ["Si", 0.1665, 0.6669, 0.0557], ["Si", 0.3336, 0.0003, 0.0558], ["Si", 0.1661, 0.1672, 0.0558], ["Si", 0.3335, 0.4999, 0.0556], ["Si", 0.5003, 0.8335, 0.0548], ["Si", 0.5005, 0.3342, 0.0561], ["Si", 0.6665, 0.6675, 0.0555], ["Si", 0.8327, 0.9997, 0.0548], ["Si", 0.6665, 0.1659, 0.0555], ["Si", 0.8331, 0.5002, 0.0559], ["Si", 0.0, 0.8335, 0.0558], ["Si", 0.9996, 0.3335, 0.0555], ["C", 0.1667, 0.5, 0.0695], ["C", 0.3333, 0.8333, 0.0695], ["C", 0.1667, 1.0, 0.0695], ["C", 0.3333, 0.3333, 0.0695], ["C", 0.5, 0.6667, 0.0695], ["C", 0.5, 0.1667, 0.0695], ["C", 0.6667, 0.5, 0.0695], ["C", 0.8333, 0.8333, 0.0695], ["C", 0.6667, 1.0, 0.0695], ["C", 0.8333, 0.3333, 0.0695], ["C", 0.0, 0.6667, 0.0695], ["C", 0.0, 0.1667, 0.0695], ["Si", 0.1667, 0.5, 0.1114], ["Si", 0.3333, 0.8333, 0.1114], ["Si", 0.1667, 1.0, 0.1114], ["Si", 0.3333, 0.3333, 0.1114], ["Si", 0.5, 0.6667, 0.1114], ["Si", 0.5, 0.1667, 0.1114], ["Si", 0.6667, 0.5, 0.1114], ["Si", 0.8333, 0.8333, 0.1114], ["Si", 0.6667, 1.0, 0.1114], ["Si", 0.8333, 0.3333, 0.1114], ["Si", 0.0, 0.6667, 0.1114], ["Si", 0.0, 0.1667, 0.1114], ["C", 0.1667, 0.6667, 0.1254], ["C", 0.3333, 0.0, 0.1254], ["C", 0.1667, 0.1667, 0.1254], ["C", 0.3333, 0.5, 0.1254], ["C", 0.5, 0.8333, 0.1254], ["C", 0.5, 0.3333, 0.1254], ["C", 0.6667, 0.6667, 0.1254], ["C", 0.8333, 0.0, 0.1254], ["C", 0.6667, 0.1667, 0.1254], ["C", 0.8333, 0.5, 0.1254], ["C", 0.0, 0.8333, 0.1254], ["C", 0.0, 0.3333, 0.1254], ["Si", 0.1667, 0.6667, 0.1671], ["Si", 0.3333, 0.0, 0.1671], ["Si", 0.1667, 0.1667, 0.1671], ["Si", 0.3333, 0.5, 0.1671], ["Si", 0.5, 0.8333, 0.1671], ["Si", 0.5, 0.3333, 0.1671], ["Si", 0.6667, 0.6667, 0.1671], ["Si", 0.8333, 0.0, 0.1671], ["Si", 0.6667, 0.1667, 0.1671], ["Si", 0.8333, 0.5, 0.1671], ["Si", 0.0, 0.8333, 0.1671], ["Si", 0.0, 0.3333, 0.1671], ["C", 1.0, 0.5, 0.1809], ["C", 0.1667, 0.8333, 0.1809], ["C", 0.0, 0.0, 0.1809], ["C", 0.1667, 0.3333, 0.1809], ["C", 0.3333, 0.6667, 0.1809], ["C", 0.3333, 0.1667, 0.1809], ["C", 0.5, 0.5, 0.1809], ["C", 0.6667, 0.8333, 0.1809], ["C", 0.5, 1.0, 0.1809], ["C", 0.6667, 0.3333, 0.1809], ["C", 0.8333, 0.6667, 0.1809], ["C", 0.8333, 0.1667, 0.1809], ["Si", 1.0, 0.5, 0.2228], ["Si", 0.1667, 0.8333, 0.2228], ["Si", 0.0, 0.0, 0.2228], ["Si", 0.1667, 0.3333, 0.2228], ["Si", 0.3333, 0.6667, 0.2228], ["Si", 0.3333, 0.1667, 0.2228], ["Si", 0.5, 0.5, 0.2228], ["Si", 0.6667, 0.8333, 0.2228], ["Si", 0.5, 1.0, 0.2228], ["Si", 0.6667, 0.3333, 0.2228], ["Si", 0.8333, 0.6667, 0.2228], ["Si", 0.8333, 0.1667, 0.2228], ["C", 0.1667, 0.6667, 0.2368], ["C", 0.3333, 0.0, 0.2368], ["C", 0.1667, 0.1667, 0.2368], ["C", 0.3333, 0.5, 0.2368], ["C", 0.5, 0.8333, 0.2368], ["C", 0.5, 0.3333, 0.2368], ["C", 0.6667, 0.6667, 0.2368], ["C", 0.8333, 0.0, 0.2368], ["C", 0.6667, 0.1667, 0.2368], ["C", 0.8333, 0.5, 0.2368], ["C", 0.0, 0.8333, 0.2368], ["C", 0.0, 0.3333, 0.2368], ["H", 0.1667, 0.6667, 0.2605], ["H", 0.3333, 0.0, 0.2605], ["H", 0.1667, 0.1667, 0.2605], ["H", 0.3333, 0.5, 0.2605], ["H", 0.5, 0.8333, 0.2605], ["H", 0.5, 0.3333, 0.2605], ["H", 0.6667, 0.6667, 0.2605], ["H", 0.8333, 0.0, 0.2605], ["H", 0.6667, 0.1667, 0.2605], ["H", 0.8333, 0.5, 0.2605], ["H", 0.0, 0.8333, 0.2605], ["H", 0.0, 0.3333, 0.2605], ["O", 0.6075, 0.1446, 0.8518], ["O", 0.9961, 0.5119, 0.9642], ["O", 0.7291, 0.514, 0.913], ["O", 0.0962, 0.2778, 0.908], ["La", 0.3538, 0.1512, 0.75], ["La", 0.7588, 0.4196, 0.8696], ["O", 0.5976, 0.9759, 0.7097], ["La", 0.0716, 0.2702, 0.856], ["O", 0.2127, 0.0909, 0.9099], ["O", 0.0417, 0.8952, 0.6994], ["O", 0.0941, 0.0804, 0.7548], ["Zr", 0.1841, 0.9946, 0.6674], ["O", 0.6951, 0.6421, 0.7815], ["O", 0.1453, 0.4639, 0.6924], ["O", 0.2703, 0.5091, 0.8598], ["O", 0.8298, 0.1684, 0.642], ["O", 0.4577, 0.7905, 0.8702], ["O", 0.9239, 0.1102, 0.7008], ["O", 0.8483, 0.3229, 0.9104], ["O", 0.6479, 0.3371, 0.6448], ["Zr", 0.6722, 0.8153, 0.7984], ["Zr", 0.3003, 0.5365, 0.7869], ["O", 0.4286, 0.4313, 0.7653], ["O", 0.8025, 0.0006, 0.7563], ["O", 0.863, 0.0478, 0.87], ["O", 0.9658, 0.2943, 0.7553], ["Zr", 0.6305, 0.1624, 0.8044], ["O", 0.6818, 0.791, 0.845], ["O", 0.6448, 0.1818, 0.7594], ["O", 0.1729, 0.8457, 0.9643], ["La", 0.0015, 0.6944, 0.9258], ["O", 0.7716, 0.75, 0.7233], ["O", 0.3494, 0.6787, 0.6426], ["La", 0.9444, 0.8732, 0.8543], ["O", 0.5091, 0.5021, 0.9638], ["O", 0.0033, 0.4862, 0.643], ["O", 0.4738, 0.6, 0.8136], ["O", 0.2414, 0.5958, 0.748], ["O", 0.5592, 0.4611, 0.8486], ["Zr", 0.0413, 0.4029, 0.9327], ["Zr", 0.0318, 0.4845, 0.7308], ["Zr", 0.9337, 0.9593, 0.7251], ["O", 0.8448, 0.8065, 0.9087], ["O", 0.6618, 0.8321, 0.6432], ["Zr", 0.4035, 0.8106, 0.7346], ["O", 0.8563, 0.3237, 0.7034], ["O", 0.3369, 0.1841, 0.9659], ["O", 0.2129, 0.8453, 0.8441], ["O", 0.666, 0.822, 0.9601], ["O", 0.4955, 0.1769, 0.9121], ["O", 0.9518, 0.5397, 0.7645], ["Zr", 0.7633, 0.147, 0.7305], ["O", 0.9735, 0.6638, 0.8726], ["O", 0.4908, 0.69, 0.7054], ["Zr", 0.5654, 0.6062, 0.735], ["O", 0.4968, 0.5909, 0.9066], ["O", 0.485, 0.4785, 0.6431], ["Zr", 0.5275, 0.8519, 0.6704], ["O", 0.9808, 0.4489, 0.8472], ["Zr", 0.1728, 0.6367, 0.6693], ["Zr", 0.983, 0.1421, 0.7837], ["O", 0.8355, 0.1793, 0.962], ["La", 0.892, 0.0303, 0.9262], ["Zr", 0.1601, 0.6512, 0.8593], ["La", 0.3259, 0.3349, 0.9288], ["Zr", 0.651, 0.9766, 0.8618], ["O", 0.145, 0.0975, 0.849], ["O", 0.1392, 0.5754, 0.9064], ["Zr", 0.4831, 0.6095, 0.8608], ["O", 0.4995, 0.9866, 0.6432], ["O", 0.3352, 0.1568, 0.6961], ["La", 0.3362, 0.0635, 0.8642], ["O", 0.3358, 0.1649, 0.6402], ["O", 0.8331, 0.6698, 0.9649], ["O", 0.353, 0.9418, 0.7531], ["O", 0.3159, 0.6496, 0.9638], ["O", 0.1512, 0.3311, 0.8004], ["O", 0.1772, 0.598, 0.8093], ["O", 0.6483, 0.0083, 0.9083], ["Zr", 0.3086, 0.0208, 0.9372], ["O", 0.2748, 0.8705, 0.9063], ["Zr", 0.9555, 0.4389, 0.8009], ["Zr", 0.9844, 0.2781, 0.6707], ["O", 0.3275, 0.8084, 0.6925], ["Zr", 0.6658, 0.1918, 0.9343], ["Zr", 0.4853, 0.329, 0.6687], ["O", 0.4939, 0.0091, 0.9617], ["Zr", 0.5693, 0.4516, 0.8034], ["O", 0.8394, 0.6759, 0.6416], ["O", 0.168, 0.8224, 0.6431], ["O", 0.6037, 0.9581, 0.8127], ["O", 0.4696, 0.2228, 0.7999], ["O", 0.1599, 0.3425, 0.9637], ["O", 0.0121, 0.0025, 0.9638], ["La", 0.8289, 0.6209, 0.6871], ["O", 0.8527, 0.2167, 0.8084], ["O", 0.1453, 0.3146, 0.6424], ["O", 0.037, 0.6334, 0.7017], ["O", 0.7455, 0.404, 0.8115], ["La", 0.4325, 0.7832, 0.9249], ["O", 0.6661, 0.3241, 0.965], ["O", 0.8902, 0.9541, 0.8071], ["Zr", 0.6776, 0.642, 0.9339], ["O", 0.5786, 0.457, 0.7059], ["O", 0.51, 0.7392, 0.7642], ["O", 0.0357, 0.0048, 0.6426]]}, "definitions": "The barrier for holes is the channel's valence edge less the insulator's, and that for electrons is the insulator's conduction edge less the channel's. By our own rule, the glass's valence edge passes over one filled level for every 20 anions, which in oxides usually puts it 0.2 to 0.7 eV under the highest, and with nitrogen can put it further. Its conduction edge passes over up to as many empty levels that are spread over fewer than ten atoms.", "run_times": ["r²SCAN and HSE06 on the channel's crystal (8 atoms): 8 s on 16 vCPUs (Intel Xeon).", "melt, quench and vibrations of the glass with PET-MAD, 6 runs (97 atoms): 1,274 to 2,112 s each on 4 vCPUs (AMD EPYC, Intel Xeon).", "r²SCAN relaxation of the glass in the DFT code, 6 runs (97 atoms): 145 to 419 s each on 16 vCPUs (AMD EPYC).", "levels of the glass in the DFT code, once with HSE06 and twice with dielectric-dependent PBE0, 6 runs (97 atoms): 240 to 477 s each on 16 vCPUs (AMD EPYC, Intel Xeon).", "melt and quench of the insulator on the channel with PET-MAD, 10 runs (274 atoms): 1,024 to 1,807 s each on 16 vCPUs (AMD EPYC).", "r²SCAN relaxation of the stack in the DFT code, 10 runs (370 atoms): 224 to 749 s each on 16 vCPUs (AMD EPYC, Intel Xeon)."]}